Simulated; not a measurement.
{"formula": "TiVAl", "space_group": "P6_3/mmc", "property": "orbital make-up of the electronic states", "method": {"name": "r²SCAN, with Löwdin's projections of the states", "program": "our DFT code", "known_error": "In our tests on 61 crystals, our DFT code and VASP agreed within 0.05 eV on a centre and 1 point on a share nine times in ten, but another choice of orbitals often changes a share by 10 to 60% of itself, and typically moves a centre by 0.1 eV, or by 0.3 for an early metal's d and 0.7 for a metal's p."}, "notes": ["Our DFT code projects the states on free atoms' orbitals, made orthogonal by Löwdin's method, and our own script averages over energy, so counts and shares are approximate.", "A shell's centre is the mean energy of the middle 80% of its filled states, over all its element's atoms, and its marks are the means around their 10% and 90% points. Its count includes its share of the bonds, so a formally empty shell has one too.", "Energies are from the Fermi level, and states are counted down to −17 eV. A shell may have gaps between its marks, so its centre is a mean and needn't be a level. Weight in a distant band can pull a mark far out, and the centre too.", "Densities of states are of both spins, and are converged to about 5%, except beside narrow peaks and in dips. Those at the Fermi level are averaged over about 0.1 eV, so beside a steep edge they take in its tail.", "The rest of the states lies in shells that aren't named, such as most elements' outer s, or in no orbital, as between the atoms. Most metals' empty p shells aren't projected on, so their neighbours' counts and shares take in part of that weight.", "The remaining notes are on the crystal's structure and ground state.", "r²SCAN can give a metal moments that are too large, or that the real one lacks, and can choose the wrong order.", "r²SCAN's large moments on V made several metals' volumes over 5% too large in our tests."], "structure": {"cell": {"a": 4.463, "c": 5.414}, "sites": [["Ti", "2a", 0, 0, 0], ["V", "2c", "1/3", "2/3", 0.25], ["Al", "2d", "1/3", "2/3", 0.75]], "relaxed_in": "r²SCAN", "starting_structure": "a calculated one from the Open Quantum Materials Database"}, "values": {"filled_shells": {"Ti 3d": {"electrons_per_atom": 2.9, "centre_eV": -1.53, "lower_mark_eV": -3.8, "upper_mark_eV": -0.4}, "V 3d": {"electrons_per_atom": 4.0, "centre_eV": -1.66, "lower_mark_eV": -3.4, "upper_mark_eV": -0.6}, "Al 3p": {"electrons_per_atom": 2.5, "centre_eV": -2.68, "lower_mark_eV": -5.2, "upper_mark_eV": -1.1}}, "states_at_the_fermi_level_per_eV_per_atom": 0.39, "mean_states_per_eV_per_atom_in_ranges_from_the_fermi_level": {"−1.5 to 0 eV": 0.96, "−0.3 to 0 eV": 0.43, "0 to 0.3 eV": 0.6, "0 to 1.5 eV": 1.01}, "shares_at_the_fermi_level_percent": {"Ti 3d": 52, "V 3d": 38, "Al 3p": 6, "the rest": 5}, "states_at_the_fermi_level_per_eV_per_atom_of_its_element": {"Ti 3d": 0.61, "V 3d": 0.44, "Al 3p": 0.07}}, "ground_state": {"method": "r²SCAN", "program": "our DFT code", "energy_above_hull_meV_per_atom": 46, "magnetic_order": "antiferromagnetic"}, "notes_on_the_results": {"notes": ["Within 1.5 eV of the Fermi level the density of states, per eV and atom and averaged over about 0.1 eV, is highest (1.86) at +1.00 eV. Within 1.5 eV of the Fermi level it is lowest (0.38) at −0.05 eV."]}, "run_times": {"this_property": ["Our DFT code, r²SCAN single point with density of states (6 atoms, 567 k-points, 3,468-point k-mesh for the density of states, spin-polarised): 27 s on 16 vCPUs (AMD EPYC)."]}}